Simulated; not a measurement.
{"formula": "La2IrO6", "space_group": "P2_1/c", "property": "effective masses", "method": {"name": "r²SCAN without spin–orbit coupling or phonons, as the bare bands' conductivity masses, averaged over each edge's carriers at 300 K", "program": "The DFT code and BoltzTraP2 26.3.1", "known_error": "We have no test on magnets or on bands as narrow as its electrons' and holes', whose masses depend strongly on the functional, and whose real carriers often hop as small polarons."}, "notes": ["A carrier's mass is the harmonic mean over directions.", "The distance to the next band is the least at one k-point, among the states within 0.1 eV of the edge.", "Spin–orbit coupling on its heavy atoms can change the masses markedly.", "The moments are held in their order, which a real crystal may have lost at 300 K. Another order, even of nearly the same energy, can halve or double a heavy mass.", "Coordinates of k are in the reciprocal axes of the conventional cell.", "The remaining notes are on the crystal's structure and ground state.", "With spin–orbit coupling a gap in r²SCAN is usually too narrow, so it needn't be nearer the real one than the gap without.", "The magnetic orders were compared without spin–orbit coupling, which is strong on Ir, and can change which is lowest.", "r²SCAN can choose the wrong magnetic order, or give one to a crystal that really has none."], "caution": "Some of these results are doubtful; see the notes after them.", "values": {"electron_mass_mₑ": 3.6, "electron_masses_by_direction_mₑ": {"at 14° from a": 2.2, "along b": 4.2, "at 14° from the normal to the ab plane": 7.0}, "electron_density_of_states_mass_mₑ": 3.3, "effective_density_of_conduction_states_at_300_K_per_cm3": 1.5e+20, "conduction_bottom_at": "zone-boundary point k = (0, 0, 0.5)", "distance_to_the_next_conduction_band_of_its_spin_eV": 0.09, "hole_mass_mₑ": 8.7, "hole_masses_by_direction_mₑ": {"along b": 5.1, "at 13° from c": 11, "at 13° from the normal to the bc plane": 18}, "hole_density_of_states_mass_mₑ": 11, "effective_density_of_valence_states_at_300_K_per_cm3": 9.3e+20, "valence_top_at": "near k = (0.25, 0.03, −0.54)", "distance_to_the_next_valence_band_of_its_spin_eV": 0.06}, "structure": {"cell": {"a": 5.476, "b": 6.295, "c": 9.063, "beta": 122.34}, "sites": [["La", "4e", 0.2809, 0.0915, 0.7464], ["Ir", "2a", 0, 0, 0], ["O", "4e", 0.1157, 0.0481, 0.238], ["O", "4e", 0.2012, 0.7304, 0.0645], ["O", "4e", 0.3441, 0.1486, 0.0468]], "relaxed_in": "r²SCAN", "starting_structure": "a calculated one from the Alexandria database"}, "ground_state": {"method": "r²SCAN", "program": "dft", "energy_above_hull_meV_per_atom": 0, "magnetic_order": "antiferromagnetic"}, "notes_on_the_results": {"notes": ["The valence band comes within 0.02 eV of its top at the zone-boundary point k = (0, 0, 0.5) too.", "HSE06 puts the valence top at zone-boundary point k = (0.5, 0.5, 0), so the holes' masses may differ from these.", "The gap of these bands, 0.85 eV, is well under HSE06's, 2.00, so their edges may be other states than the real ones, or have other shapes.", "The remaining notes are on the crystal's structure and ground state.", "Without a U, the gap in r²SCAN of a compound with moments on an open d shell can be several times too narrow."]}, "run_times": {"this_property": ["r²SCAN single point with band energies, 6 runs (18 atoms, 140 k-points, spin-polarised): from 20 s (bands at 7 k-points) to 71 s (bands at 320 k-points) on 16 vCPUs (AMD EPYC), summing to 4.4 min.", "BoltzTraP2, band interpolation and Boltzmann transport (18 atoms, 12 bands, 383 irreducible k-points): 9 s on 4 vCPUs (AMD EPYC).", "Together these used 70 vCPU-minutes."]}}